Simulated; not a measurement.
{"material": "A free film of monoclinic (P2₁/c) HfO2 with (-101) faces, 16 layers of cations thick, at its crystal's own lattice, bare", "series": ["A free film of monoclinic (P2₁/c) HfO2 with (-101) faces, at its crystal's own lattice, bare. What changes is the thickness.", "A free film of HfO2 with faces that come from the fluorite cube's {110}, 16 layers of cations thick, at its crystal's own lattice, bare. What changes is the phase and its face.", "A free film of a compound in the phase monoclinic (P2₁/c) with (-101) faces, 16 layers of cations thick, at its crystal's own lattice, bare. What changes is the compound."], "method": "Plane-wave PAW DFT in VASP 6.6.1, with static nuclei and a 600 eV cutoff, on a neutral periodic film of Hf32O64 with 14 Å of vacuum and a dipole correction. It was cut from the crystal's r²SCAN+rVV10 structure (indexed on a cell of 5.087, 5.183 and 5.249 Å at 90.0°, 99.3° and 90.0°), with a face of 5.183 × 6.693 Å at 90.0°. Energies are on a 2×1 k-mesh that is shifted off Γ. Levels are on a 2×2 one with Γ, which can miss a band's edge, and so are HSE06's energies, as differences from r²SCAN+rVV10's. One-shot HSE06 is HSE06's energy and levels on r²SCAN+rVV10's orbitals, without self-consistency. There is no vibrational energy, substrate or electrode. The learned potential PET-MAD, with an electrostatic term of ours, relaxed 390 arrangements of a face on 2 cuts of the crystal, with the inside held, and then 26 whole films. It also relaxed 6 starts made from the forms that like films take at another thickness or strain, in a smaller cell or in a like compound. With steps from PET-MAD, r²SCAN+rVV10 relaxed 1 structure. No larger cell was searched, and no other phase unless this film or a like one fell into it. Every atom was free, with no symmetry. The other functionals' values are single points on that structure and on its crystal's. By our own marks, a film keeps its phase if at most a twentieth of its middle layers' bonds break, as few are new, and as vectors they lie within 0.42 Å of the crystal's on average. A bond that moves by over 1.2 Å counts as broken.", "known_errors": ["r²SCAN+rVV10's bare surface energies, as means over Wulff shapes, against 17 measured on oxides, nearly all by calorimetry on powders: 28% off on average (our mark is 25%), and 7 are too large in size; the changes between them are 79% off (mark 50%), and 37 of 49 go the right way. This missed our marks. The measurements disagree too: monoclinic ZrO2 has 3.45 J/m² by its heat of solution (Radha et al., 2009), and 1.93 by that of adsorbing water (Drazin and Castro, 2015).", "r²SCAN+rVV10's shifts of the outer atoms, against 18 from diffraction on TiO2, Al2O3, MgO and ZnO: 64% off on average (our mark is 40%), and 12 are too large in size; 16 of 18 have the right sign. This missed our marks.", "The crystals' ionisation energies in HSE06, one-shot or self-consistent, against 9 from photoemission on oxides and GaN: 7% off on average (our mark is 10%), and 3 are too large in size; the changes between them are 71% off (mark 50%), and 24 of 27 go the right way. This missed our marks.", "A search with twice the effort, from another seed, found a lower form, by over 0.02 J/m², in 0 of 40 bare films that keep their phase. The largest gain was 0.00 J/m², or 0% of their mean surface energy.", "The records give the forms so found, but a film with no such start may have missed as much.", "In PBEsol, Quantum ESPRESSO's energies for each area differ from VASP's by 1.1% on average, in 82 of our bare films.", "On average over the 348 of our bare HfO2 films that had both, one-shot HSE06 differs from self-consistent HSE06 by 0.3% in the energy for each area, +0.05 eV (+0.6%) in the ionisation energy and +0.13 eV (+2.5%) in the gap.", "Another code, our DFT code, with its own PAW files, puts the polar, antipolar and tetragonal crystals' r²SCAN+rVV10 energies over the monoclinic's within 2.1 meV per cation of VASP's, and within 3.5%."], "thickness_at_the_crystal's_density_nm": 3.15, "r²SCAN+rVV10_phase": "Of the 106 bonds that its middle has as cut, it has broken 0, and it has made 0 new. As vectors they lie 0.01 Å from the crystal's. The coordination there is 6.8. So it keeps its phase.", "energies": {"about": "The film's energy over that of its crystal, for the area of its two faces, so it's their mean.", "surface_energy_J_per_m2": {"r²SCAN+rVV10": 1.849, "r²SCAN": 1.613, "PBEsol": 1.494, "LDA": 1.711, "one-shot HSE06": 1.468, "spread_as_percent_of_the_main_value": 21}, "the_compound's_usual_phase": "monoclinic (P2₁/c)", "the_film's_energy_over_that_phase's_crystal_meV_per_cation": {"r²SCAN+rVV10": 250.2, "r²SCAN": 218.3, "PBEsol": 202.1, "LDA": 231.5, "one-shot HSE06": 198.6}}, "r²SCAN+rVV10_stress": {"about": "The film's stress beyond its crystal's, as the mean of its two faces. It's positive where a face would shrink, and x is along the cell's first axis.", "surface_stress_N_per_m": {"xx": -2.21, "yy": 5.53, "xy": -0.01}}, "levels_eV": {"the_top's_vacuum_over_the_bottom's": {"r²SCAN+rVV10": 0.0, "r²SCAN": 0.0, "PBEsol": 0.0, "LDA": 0.0}, "about_the_edges": "Against the vacuum beside each face. The film's own edges are its last filled and first empty levels, wherever in the film they lie. The crystal's edges are those of the bulk, placed by the mean potential at the middle layers' cations, so they leave out surface states and confinement.", "the_film's_own_edges": {"r²SCAN+rVV10": {"top": {"ionisation_energy": 6.89, "electron_affinity": 2.4}, "bottom": {"ionisation_energy": 6.89, "electron_affinity": 2.4}, "gap": 4.49}, "one-shot HSE06": {"top": {"ionisation_energy": 7.64, "electron_affinity": 1.94}, "bottom": {"ionisation_energy": 7.64, "electron_affinity": 1.94}, "gap": 5.71}}, "the_crystal's_edges": {"r²SCAN+rVV10": {"top": {"ionisation_energy": 6.98, "electron_affinity": 2.43}, "bottom": {"ionisation_energy": 6.98, "electron_affinity": 2.43}, "gap": 4.55}, "one-shot HSE06": {"top": {"ionisation_energy": 7.72, "electron_affinity": 1.96}, "bottom": {"ionisation_energy": 7.72, "electron_affinity": 1.97}, "gap": 5.76}}}, "r²SCAN+rVV10_structure": {"about": "Coordinations are Hoppe's effective ones, with their weighted bond lengths. An anion's charge is Bader's, with its hydrogens'. A face's anions are those down to 1.2 Å under its outer layer of cations.", "space_group_within_0.05_A": "P2_1", "its_cut_leaves_two_like_faces": true, "the_crystal": {"coordination": 6.8, "bond_A": 2.125, "bader_charge_e": 2.65, "anions": ["4 O on 3 cations at 2.08 Å, -1.30 e", "4 O on 4 cations at 2.19 Å, -1.35 e"]}, "layers_of_cations_from_the_top": {"coordination": [5.0, 6.8, 6.7, 6.8, 6.8, 6.8, 6.8, 6.8, 6.8, 6.8, 6.8, 6.8, 6.8, 6.7, 6.8, 5.0], "bond_A": [2.064, 2.122, 2.13, 2.126, 2.125, 2.125, 2.125, 2.125, 2.125, 2.125, 2.125, 2.125, 2.126, 2.13, 2.122, 2.064], "bader_charge_e": [2.59, 2.65, 2.65, 2.66, 2.65, 2.65, 2.65, 2.65, 2.65, 2.65, 2.65, 2.65, 2.66, 2.65, 2.65, 2.59]}, "spacings_between_them_A": [1.79, 1.952, 1.986, 1.956, 1.965, 1.968, 1.967, 1.968, 1.967, 1.969, 1.966, 1.956, 1.986, 1.952, 1.791], "their_changes_from_the_crystal's_percent": [-9.1, -0.8, 0.9, -0.6, -0.2, 0.0, -0.1, 0.0, -0.1, 0.0, -0.1, -0.6, 0.9, -0.8, -9.0], "each_face's_anions_and_any_foreign_ones_inside": {"top": ["1 O on 2 cations at 2.01 Å, -1.27 e", "4 O on 3 cations at 2.11 Å, -1.30 e"], "bottom": ["1 O on 2 cations at 2.01 Å, -1.27 e", "4 O on 3 cations at 2.11 Å, -1.30 e"]}, "cell_A": [[5.183, 0.0, 0.0], [0.0, 6.693, 0.0], [0.0, 0.0, 45.4]], "fractional_positions": {"O": "0.9737 0.7591 0.8462; 0.7638 0.3136 0.8269; 0.2331 0.2597 0.8216; 0.6287 0.9830 0.8038; 0.1197 0.8493 0.7947; 0.7327 0.5752 0.7852; 0.2580 0.5120 0.7789; 0.8557 0.2483 0.7612; 0.3642 0.0959 0.7583; 0.7586 0.8312 0.7409; 0.2382 0.7619 0.7339; 0.1475 0.3486 0.7168; 0.6499 0.5062 0.7165; 0.7424 0.0918 0.6981; 0.2600 0.0234 0.6918; 0.3476 0.6049 0.6738; 0.8467 0.7653 0.6726; 0.7589 0.3503 0.6549; 0.2412 0.2800 0.6485; 0.1563 0.8642 0.6308; 0.6564 0.0248 0.6293; 0.7420 0.6092 0.6114; 0.2599 0.5388 0.6052; 0.3447 0.1231 0.5876; 0.8447 0.2839 0.5859; 0.7595 0.8684 0.5681; 0.2418 0.7979 0.5620; 0.1570 0.3820 0.5443; 0.6572 0.5430 0.5424; 0.7419 0.1274 0.5247; 0.2596 0.0568 0.5187; 0.3440 0.6411 0.5010; 0.8441 0.8022 0.4991; 0.7596 0.3865 0.4814; 0.2419 0.3158 0.4753; 0.1572 0.9002 0.4576; 0.6572 0.0613 0.4558; 0.7418 0.6455 0.4381; 0.2596 0.5750 0.4320; 0.3444 0.1595 0.4142; 0.8447 0.3203 0.4125; 0.7598 0.9045 0.3948; 0.2420 0.8341 0.3886; 0.1564 0.4185 0.3708; 0.6565 0.5791 0.3692; 0.7411 0.1633 0.3515; 0.2589 0.0930 0.3452; 0.3465 0.6781 0.3275; 0.8477 0.8386 0.3263; 0.7599 0.4200 0.3082; 0.2424 0.3516 0.3019; 0.1497 0.9371 0.2835; 0.6475 0.0948 0.2832; 0.7381 0.6816 0.2661; 0.2586 0.6122 0.2591; 0.8639 0.3477 0.2417; 0.3553 0.1951 0.2389; 0.7579 0.9315 0.2211; 0.2328 0.8683 0.2148; 0.6205 0.5943 0.2052; 0.1289 0.4605 0.1962; 0.7329 0.1839 0.1784; 0.2636 0.1299 0.1731; 0.4724 0.6845 0.1538", "Hf": "0.9654 0.0224 0.8246; 0.0140 0.5353 0.8172; 0.5271 0.2815 0.7897; 0.4584 0.8016 0.7733; 0.9581 0.5368 0.7441; 0.0410 0.0592 0.7329; 0.5404 0.7987 0.7004; 0.4589 0.3145 0.6891; 0.9601 0.0566 0.6578; 0.0420 0.5736 0.6456; 0.5419 0.3152 0.6144; 0.4594 0.8329 0.6024; 0.9594 0.5743 0.5710; 0.0422 0.0918 0.5591; 0.5421 0.8334 0.5277; 0.4593 0.3509 0.5157; 0.9593 0.0924 0.4843; 0.0421 0.6100 0.4724; 0.5422 0.3515 0.4410; 0.4594 0.8690 0.4291; 0.9593 0.6104 0.3976; 0.0419 0.1282 0.3857; 0.5419 0.8697 0.3544; 0.4600 0.3867 0.3423; 0.9588 0.1289 0.3110; 0.0403 0.6448 0.2996; 0.5408 0.3842 0.2671; 0.4580 0.9067 0.2560; 0.9583 0.6421 0.2267; 0.0269 0.1621 0.2103; 0.5139 0.9082 0.1828; 0.4652 0.4211 0.1753"}}, "run_times": ["a crystal's r²SCAN+rVV10 relaxation in VASP, with steps from PET-MAD (12 atoms): 473 s on 16 vCPUs (AMD EPYC).", "a search of the faces with the learned potential PET-MAD, 3 runs (96 atoms): 125 to 286 s each on 16 vCPUs (AMD EPYC, Intel Xeon).", "a film's r²SCAN+rVV10 relaxation in VASP, with steps from PET-MAD (96 atoms): 1,775 s on 32 vCPUs (AMD EPYC).", "relaxations with the learned potential PET-MAD, 2 runs (96 atoms): 48 to 93 s each on 8 vCPUs (AMD EPYC, Intel Xeon).", "a film's single points in VASP, in r²SCAN+rVV10, r²SCAN, PBEsol and the LDA, with Bader's charges by critic2 (96 atoms): 5,243 s on 32 vCPUs (Intel Xeon).", "a film's one-shot HSE06 single point in VASP, after one in r²SCAN+rVV10 (96 atoms): 1,563 s on 32 vCPUs (AMD EPYC).", "a crystal's single points in VASP, in r²SCAN+rVV10, r²SCAN, PBEsol and the LDA, with Bader's charges by critic2 (12 atoms): 165 s on 8 vCPUs (Intel Xeon).", "a crystal's one-shot HSE06 single point in VASP, after one in r²SCAN+rVV10, 2 runs (12 atoms): 103 to 135 s each on 8 vCPUs (AMD EPYC, Intel Xeon).", "a crystal's single points in VASP, in r²SCAN+rVV10, r²SCAN, PBEsol and the LDA, with Bader's charges by critic2 (12 atoms): 176 s on 16 vCPUs (AMD EPYC)."]}